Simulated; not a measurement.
{"formula": "Pb5Bi2Te2Se6", "space_group": "P-3m1", "property": "Bader charges", "method": {"name": "r²SCAN+rVV10, with Bader's analysis of the density", "program": "our DFT code", "known_error": "In our tests on over 100 crystals, our DFT code's and VASP's mean charges of an element differed by 0.01 e in the median, and by about 0.3 e at most, in perchlorates, where our DFT code's match a calculation with all the electrons."}, "notes": ["A Bader charge is not an oxidation state: in a salt it's usually smaller, and in an alloy it also counts how the atoms share the space.", "Our own script averages the atoms' charges, and gives any maximum of the density on a bond between two like atoms of a non-metal or metalloid to those atoms.", "The values leave out spin–orbit coupling.", "The remaining notes are on the crystal's structure and ground state.", "The ground state's two gaps alone don't show whether spin–orbit coupling has inverted the bands.", "Without spin–orbit coupling, the gap in r²SCAN+rVV10 of a compound of Pb, Bi or Po can be far wider than the real one, as it is in PbTe and Bi₂Te₃.", "With spin–orbit coupling a gap in r²SCAN+rVV10 is usually too narrow, unless the bands are inverted, so it needn't be nearer the real one than the gap without."], "structure": {"cell": {"a": 4.329, "c": 28.005}, "sites": [["Pb", "1a", 0, 0, 0], ["Pb", "2d", "1/3", "2/3", 0.1271], ["Pb", "2d", "1/3", "2/3", 0.7457], ["Bi", "2c", 0, 0, 0.3834], ["Te", "2d", "1/3", "2/3", 0.5546], ["Se", "2c", 0, 0, 0.1905], ["Se", "2d", "1/3", "2/3", 0.3175], ["Se", "2d", "1/3", "2/3", 0.9365]], "relaxed_in": "r²SCAN+rVV10", "starting_structure": "a guess, made by putting other elements into another crystal's structure, and relaxing or resizing it with learned potentials"}, "values": {"mean_charges_e": {"Pb": 0.94, "Bi": 0.89, "Te": -0.45, "Se": -0.93}, "mean_basin_volumes_Å3": {"Pb": 25.6, "Bi": 26.2, "Te": 41.2, "Se": 31.9}}, "ground_state": {"method": "r²SCAN+rVV10", "program": "our DFT code", "energy_above_hull_meV_per_atom": 0, "magnetic_order": "none"}, "run_times": {"this_property": ["Our DFT code, r²SCAN+rVV10 single point with Bader charges (15 atoms, 144 k-points): 27 s on 16 vCPUs (Intel Xeon)."]}}